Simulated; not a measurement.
{"formula": "TlPdIO6", "space_group": "P312", "property": "spin–orbit splittings at the band edges", "method": {"name": "r²SCAN with spin–orbit coupling", "program": "dft", "known_error": "In our tests on 11 semiconductors with no atom heavier than tellurium, r²SCAN's split-off energies were typically 5% under the measured ones (in Carrier and Wei, arXiv:cond-mat/0403409), while its gaps are usually too narrow, and its spin splittings have had only one test against measurement (Sakano et al., arXiv:1205.3005)."}, "notes": ["The bands, and so the gap, were made self-consistent with spin–orbit coupling, with no atom moved.", "Coordinates of k are in the reciprocal axes of the conventional cell.", "The remaining notes are on the crystal's structure and ground state.", "In our tests on compounds of Rh, Ir, Pd, Pt or Au with oxygen or a halogen, the gap in r²SCAN was typically 30 to 50% narrower than HSE06's, which may itself be too wide."], "values": {"r²SCAN_gap_without_the_coupling_eV": 1.6, "r²SCAN_gap_with_the_coupling_eV": 1.57, "valence_top_at": "A", "conduction_bottom_at": "near k = (0.67, −0.33, 0.37)", "valence_spin_splitting_meV": 0, "valence_spin_splitting_coefficient_α_eV_Å": "under 0.05", "conduction_spin_splitting_meV": 50}, "structure": {"cell": {"a": 5.158, "c": 6.268}, "sites": [["Tl", "1a", 0, 0, 0], ["Pd", "1d", "1/3", "2/3", 0.5], ["I", "1f", "2/3", "1/3", 0.5], ["O", "6l", 0.3777, 0.0148, 0.6714]], "relaxed_in": "r²SCAN", "starting_structure": "a calculated one from the Alexandria database"}, "ground_state": {"method": "r²SCAN", "program": "dft", "energy_above_hull_meV_per_atom": 61, "magnetic_order": "none"}, "notes_on_the_results": {"notes": ["Without the coupling, neither edge is a threefold level that lies clear of the other bands, so no split-off energy is given.", "Spins at the valence edge: the band's two branches lie within 1 meV of each other. Near A they have no splitting that is linear in k, or one with a coefficient under 0.05 eV Å. The fit gives about 0.018, which is too small to be resolved here.", "Spins at the conduction edge: the band's two branches lie 50 meV apart, with their spins along [0 0 1]. The edge is a valley away from the k-points at which time reversal makes them meet, so it has no linear coefficient. Of such points the band comes nearest to the edge at M, 326 meV higher, near which its branches part by 2αk, with α of 0.10 eV Å across [0 2 3] and next to nothing along it."]}, "run_times": {"this_property": ["r²SCAN+SOC single point with band energies (9 atoms, 81 k-points, with a search for the band edges over many further k-points): 22 s on 16 vCPUs (Intel Xeon)."]}}